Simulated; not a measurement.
{"series": "Ru adatoms on faces of Ir", "what_changes": "the face", "about": "These values are gathered from the members' own records, and the series may have further members that aren't given here. A pair of members is compared in the methods that have both. The methods disagree on it if two put it in opposite orders, each by more than any stated margin, and it's otherwise too close to tell if one is within that margin. Signs are counted likewise. A percentage is null where the mean size is within the margin. Agreement between methods doesn't show that they're right.", "quantities": [{"quantity": "barrier for hopping, in the easiest direction, in eV", "methods_and_checks": ["Plane-wave PAW in the DFT code. Sites and paths were searched on a learned potential that was corrected to each member's first method, and were converged in every semilocal one, while any hybrid's values are single points. A barrier for hopping is the highest saddle on the lowest route that was found from the adatom's lowest site to a copy of it, less that site's energy. On flat faces, mostly of metals, r²SCAN+rVV10's barriers have a median error of 26% against 87 measurements, which misses our mark of 20%."], "members": [{"member": "Ir(100)", "r²SCAN+rVV10": 1.161, "PBEsol": 1.165, "RPBE": 1.039}, {"member": "Ir(110)", "note": "Its own record lists a doubt.", "PBEsol": 0.798, "r²SCAN+rVV10": 0.919, "RPBE": 0.735}, {"member": "Ir(111)", "note": "Its own record lists a doubt.", "r²SCAN+rVV10": 0.247, "PBEsol": 0.354, "RPBE": 0.278}], "agreement": {"margin": 0.02, "all methods": {"on_each_member's_sign": {"agree": 3, "disagree": 0}, "on_each_pair's_order": {"agree": 3, "disagree": 0}}, "PBEsol against r²SCAN+rVV10": {"on_each_member's_sign": {"agree": 3, "disagree": 0}, "on_each_pair's_order": {"agree": 3, "disagree": 0}, "mean_difference": -0.00333, "mean_absolute_difference_as_percent_of_the_mean_size": 10.0, "mean_absolute_difference_in_changes_between_members_as_percent_of_their_mean_size": 24.9}, "RPBE against r²SCAN+rVV10": {"on_each_member's_sign": {"agree": 3, "disagree": 0}, "on_each_pair's_order": {"agree": 3, "disagree": 0}, "mean_difference": -0.0917, "mean_absolute_difference_as_percent_of_the_mean_size": 14.5, "mean_absolute_difference_in_changes_between_members_as_percent_of_their_mean_size": 23.5}}}, {"quantity": "barrier for exchange with a surface atom, in eV", "methods_and_checks": ["Plane-wave PAW in the DFT code. Sites and paths were searched on a learned potential that was corrected to each member's first method, and were converged in every semilocal one, while any hybrid's values are single points. In an exchange the adatom takes a surface atom's place, and that atom becomes the adatom. On flat faces, mostly of metals, r²SCAN+rVV10's barriers have a median error of 26% against 87 measurements, which misses our mark of 20%."], "members": [{"member": "Ir(100)", "r²SCAN+rVV10": 0.965, "PBEsol": 0.933, "RPBE": 0.756}, {"member": "Ir(110)", "note": "Its own record lists a doubt.", "PBEsol": 1.1, "r²SCAN+rVV10": 1.128, "RPBE": 0.971}], "agreement": {"margin": 0.02, "all methods": {"on_each_member's_sign": {"agree": 2, "disagree": 0}, "on_each_pair's_order": {"agree": 1, "disagree": 0}}, "PBEsol against r²SCAN+rVV10": {"on_each_member's_sign": {"agree": 2, "disagree": 0}, "on_each_pair's_order": {"agree": 1, "disagree": 0}, "mean_difference": -0.03, "mean_absolute_difference_as_percent_of_the_mean_size": 2.9, "mean_absolute_difference_in_changes_between_members_as_percent_of_their_mean_size": 2.5}, "RPBE against r²SCAN+rVV10": {"on_each_member's_sign": {"agree": 2, "disagree": 0}, "on_each_pair's_order": {"agree": 1, "disagree": 0}, "mean_difference": -0.183, "mean_absolute_difference_as_percent_of_the_mean_size": 17.5, "mean_absolute_difference_in_changes_between_members_as_percent_of_their_mean_size": 31.9}}}, {"quantity": "adsorption energy, in eV", "methods_and_checks": ["Plane-wave PAW in the DFT code. Sites and paths were searched on a learned potential that was corrected to each member's first method, and were converged in every semilocal one, while any hybrid's values are single points. An adsorption energy is from the clean slab and the free atom, and is negative where the atom binds. Against 26 measured adsorption energies of metal atoms, nearly all on metals, r²SCAN+rVV10's median error is 26% (0.53 eV; always guessing the measured median gives 15%), and it binds too strongly in 21. That misses our mark of 10%."], "members": [{"member": "Ir(100)", "r²SCAN+rVV10": -6.127, "PBEsol": -6.823, "RPBE": -5.332}, {"member": "Ir(110)", "note": "Its own record lists a doubt.", "PBEsol": -6.965, "r²SCAN+rVV10": -6.147, "RPBE": -5.361}, {"member": "Ir(111)", "note": "Its own record lists a doubt.", "r²SCAN+rVV10": -4.949, "PBEsol": -5.672, "RPBE": -4.303}], "agreement": {"margin": 0.02, "all methods": {"on_each_member's_sign": {"agree": 3, "disagree": 0}, "on_each_pair's_order": {"agree": 2, "disagree": 0, "too_close_to_tell": 1}}, "PBEsol against r²SCAN+rVV10": {"on_each_member's_sign": {"agree": 3, "disagree": 0}, "on_each_pair's_order": {"agree": 2, "disagree": 0, "too_close_to_tell": 1}, "mean_difference": -0.746, "mean_absolute_difference_as_percent_of_the_mean_size": 13.0, "mean_absolute_difference_in_changes_between_members_as_percent_of_their_mean_size": 10.2}, "RPBE against r²SCAN+rVV10": {"on_each_member's_sign": {"agree": 3, "disagree": 0}, "on_each_pair's_order": {"agree": 2, "disagree": 0, "too_close_to_tell": 1}, "mean_difference": 0.742, "mean_absolute_difference_as_percent_of_the_mean_size": 12.9, "mean_absolute_difference_in_changes_between_members_as_percent_of_their_mean_size": 12.4}}}]}